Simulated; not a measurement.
{"formula": "CrCo5Ga4", "space_group": "P4/mmm", "property": "optical response and colour of a metal", "method": {"name": "r²SCAN", "program": "dft", "known_error": "In our tests on 21 metals, its reflectance near 633 nm missed the measured one by 4 percentage points in the median, but by 19 to 28 in copper, TiN and AuAl₂, and in an earlier test by 38 in VN."}, "notes": ["The spectrum is that of independent particles, without local fields or spin–orbit coupling. The free electrons' damping isn't calculated, but taken as 0.1 eV. The transitions between bands are smeared by 0.1 eV, and their lifetimes, which would smooth peaks and dips, are left out.", "A reflectance is a flat surface's at normal incidence, and the colour is that of its mirror reflection in daylight. They and ε are means over polarisations. The film is free-standing and has that mean ε, and the sunlight is AM1.5G. The sphere is far smaller than the wavelength, and a value for a range is a mean over photon energy. The dip is the lowest clear local minimum from 390 to 750 nm, and its place is only rough.", "These are the figures of the magnetic order that is given, and can change much with that order. The plasma energy and colour can be far off if the moments are false.", "The lowest plasmon is taken as the first energy at which ε₁ rises through zero with an ε₂ under 2, or under 5 if that zero is sharp. The strongest peak of energy loss can lie far higher. Over 8 eV ε₁ often grazes zero, so the plasmon can be many eV wide, and another zero could have counted. Its energy hasn't been tested against measurement.", "The remaining notes are on the crystal's structure and ground state.", "r²SCAN puts the magnetic metals Cr, Fe and Co too low in energy beside many of their compounds, so one that has been made can seem unstable, most of all where that element is among its competing phases.", "r²SCAN can give a metal moments that are too large, or that the real one lacks, and can choose the wrong order."], "caution": "The crystal's structure or ground state is in some doubt; see the notes after the results.", "values": {"unscreened_plasma_energy_of_free_electrons_eV": 3.3, "least_unscreened_plasma_energy_over_polarisations_eV": 2.48, "polarisation_of_plasmon_and_onset": "across c", "lowest_plasmon_eV": 18.04, "interband_onset_eV": null, "reflectance_percent": {"450 nm": 48, "550 nm": 48, "633 nm": 47, "650 nm": 48}, "permittivity_at_633_nm": {"ε1": 5.2, "ε2": 17}, "dip_in_reflectance": {"wavelength_nm": 600, "reflectance_percent": 47}, "interband_ε2": {"0.5 eV": 51, "0.75 eV": 36, "1 eV": 27, "1.25 eV": 27, "1.5 eV": 22, "2 eV": 17, "3 eV": 17, "5 eV": 9.8}, "colour_CIELAB": {"L*": 75, "a*": -1, "b*": -1, "C*": 1}, "sunlight_absorbed_by_an_opaque_piece_percent": 47, "daylight_through_a_10_nm_film_percent": 25, "width_of_hyperbolic_range_eV": 0.0, "absorption_of_a_small_sphere_in_water_um2_per_um3": {"400 to 700 nm": 13, "700 to 1350 nm": 5.5}, "mean_interband_ε2_from_800_to_2500_nm": 31}, "structure": {"cell": {"a": 2.849, "c": 14.284}, "sites": [["Cr", "1a", 0, 0, 0], ["Co", "1d", 0.5, 0.5, 0.5], ["Co", "2h", 0.5, 0.5, 0.0983], ["Co", "2h", 0.5, 0.5, 0.3012], ["Ga", "2g", 0, 0, 0.1975], ["Ga", "2g", 0, 0, 0.4005]], "relaxed_in": "r²SCAN", "starting_structure": "a calculated one from the Alexandria database"}, "ground_state": {"method": "r²SCAN", "program": "dft", "energy_above_hull_meV_per_atom": 30, "magnetic_order": "ferromagnetic", "kind_of_order_is_decided_in_this_method": false}, "notes_on_the_results": {"notes": ["The free electrons' plasma energy is 3.30 eV (3.6 across c and 2.5 along c). The plasmon is given for light polarised across c, where the crystal conducts best. That polarisation's ε₁ first rises through zero at 0.76 eV, but with an ε₂ of 28 that is too damped to count as a plasmon. The lowest zero that is sharp, or has little loss, is the plasmon at 18.04 eV.", "Up to 8 eV, the mean ε₂ of the transitions between bands has a local peak of 14 at 6.5 eV. For light polarised across c, the ε₂ of the transitions between bands is already over 1 at 0.3 eV, the lowest energy that is looked at, so no onset is given. A clear window, in which it stays under 1 just above the plasmon, is looked for only where the plasmon lies under 5 eV.", "At 633 nm, depending on the polarisation, it reflects 46% across c and 51% along c, a contrast of 5 points.", "The absorption of a small sphere of it in water has no strong, clear peak between 0.5 and 5 eV, but rises to 35 μm² per μm³ by 5 eV. The sphere's plasmon needs ε₁ near −3.5 and a small ε₂.", "From 0.76 eV to 1.08 eV, ε₁ is negative for one polarisation and positive for another, and that is the widest of several such stretches. But to count as hyperbolic it has to be larger in size than ε₂ in both, and no such range is 0.05 eV wide. Within that stretch it comes nearest at 0.91 eV, where ε is 6.8 + 26i across c and −9.4 + 38i along c.", "The remaining notes are on the crystal's structure and ground state.", "The magnetic order is undecided, since the lowest states are too close to rank with confidence."]}, "run_times": {"this_property": ["r²SCAN single point with independent-particle optics (10 atoms, 800 k-points, 148 bands, k·p interpolation between the k-points, spin-polarised): 5.3 min on 4 vCPUs (AMD EPYC)."]}}